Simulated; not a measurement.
{"series": "XPS shifts: perfect cells of amorphous In₂O₃", "what_changes": "the cell, or the atom", "about": "These values are gathered from the members' own records, and the series may have further members that aren't given here. A pair of members is compared in the methods that have both. The methods disagree on it if two put it in opposite orders, each by more than any stated margin, and it's otherwise too close to tell if one is within that margin. Signs are counted likewise. A percentage is null where the mean size is within the margin. Agreement between methods doesn't show that they're right.", "quantities": [{"quantity": "the binding energy of O 1s less In 3d's, less the same in crystalline In₂O₃, in eV", "methods_and_checks": ["Plane-wave PAW DFT in VASP 6.6.1, with the potentials In_d, Ga_d_GW, Zn, O and H, at 450 eV, in a periodic amorphous cell of about 72 metal atoms, made self-consistent at the one k-point (¼, ¼, ¼). Each run begins with a rough one in PBEsol, which in a charged cell gives a BRMIX warning, as it starts from neutral atoms. Every run is a single point at a structure that r²SCAN relaxed in our DFT code, in a cell that a learned potential had quenched. r²SCAN and LAK are meta-GGAs, and HSE06 is a screened hybrid. A shift is a core electron's binding energy, as XPS sees it, less its element's mean in the perfect cell. An initial-state shift has no hole, and is that of the depth of r²SCAN's 1s level, for the metals too. A shift with the hole comes from the cost in total energy of taking an electron from one atom's O 1s, In 3d, Ga 2p or Zn 2p shell and out of the cell, while the valence electrons relax, without spin, and the atoms and the other core electrons are held. That cost less the 1s level's depth is set against its mean over eight O, or two atoms of that metal, drawn at random from the perfect cell, and the difference is added to the initial-state shift. So a cell's drawn atoms of one element have the same mean shift in every method, and the methods' agreement on the metals is partly by construction. The crystals were relaxed in r²SCAN in VASP, and then run likewise. In, Ga and Zn count as bonded to O within 2.65, 2.35 and 2.5 Å, and to H within 2.45, 2.2 and 2.25, and H to O within 1.3. An initial-state shift can have the wrong sign beside a defect: in our first 450 or so defects, r²SCAN's hole added 0.4 to 1.0 eV at a hydroxyl, and took 0.3 to 1.0 eV from a metal with trapped electrons, 0.2 ± 0.1 from a hydride's metal and 0.1 ± 0.2 from an O beside a vacancy. Beside a charged defect that was alone, with no free carriers, the shifts would be roughly 0.2 eV higher for each positive charge and lower for each negative one, which can be 100% of them, and that isn't added. The few drawn atoms leave the zero of the shifts with a hole unsure by about 0.04 eV, or 8% of a shift of 0.5 eV. In five defects' cells, a cutoff of 600 eV or four k-points moved r²SCAN's shifts by at most 0.01 eV, or 2% of their mean size. Between gases, such shifts were within about 5% of those of PySCF with all electrons, though each metal had only two or three gases. No larger cell was tried, and no second code has repeated a film. Against hydroxyls' measured O 1s shifts in eight crystalline hydroxides and oxyhydroxides, r²SCAN's were 14% (0.16 eV) off on average, mostly too small, which passes our bar of 25%. LAK's and HSE06's were 12% off. In amorphous InGaZnO₄, ZnGa₂O₄ and ZnAl₂O₄, seven separations of O 1s from a metal's line, less the same in that metal's own oxide, were 92% (0.23 eV) off in r²SCAN, which misses that bar, though the sources themselves scatter by 0.1 to 0.3 eV. The shifts of metal–metal bonds in GaSe and InSe had the right sign and were 33% too small, but are too few for a test. No shift at a vacancy or a hydride was checked."], "members": [{"member": "cell 1", "r²SCAN": -0.14, "LAK": -0.14, "HSE06": -0.13}, {"member": "cell 2", "r²SCAN": -0.13, "LAK": -0.11, "HSE06": -0.14}, {"member": "cell 3", "r²SCAN": -0.07, "LAK": -0.1, "HSE06": -0.09}, {"member": "cell 4", "r²SCAN": -0.09, "LAK": -0.11, "HSE06": -0.1}, {"member": "cell 5", "r²SCAN": -0.15, "LAK": -0.15, "HSE06": -0.15}, {"member": "cell 6", "r²SCAN": -0.1, "LAK": -0.11, "HSE06": -0.1}, {"member": "cell 7", "r²SCAN": -0.15, "LAK": -0.14, "HSE06": -0.18}], "agreement": {"margin": 0.05, "all methods": {"on_each_member's_sign": {"agree": 7, "disagree": 0}, "on_each_pair's_order": {"agree": 0, "disagree": 0, "too_close_to_tell": 21}}, "LAK against r²SCAN": {"on_each_member's_sign": {"agree": 7, "disagree": 0}, "on_each_pair's_order": {"agree": 0, "disagree": 0, "too_close_to_tell": 21}, "mean_difference": -0.00429, "mean_absolute_difference_as_percent_of_the_mean_size": 10.8, "mean_absolute_difference_in_changes_between_members_as_percent_of_their_mean_size": null}, "HSE06 against r²SCAN": {"on_each_member's_sign": {"agree": 7, "disagree": 0}, "on_each_pair's_order": {"agree": 3, "disagree": 0, "too_close_to_tell": 18}, "mean_difference": -0.00857, "mean_absolute_difference_as_percent_of_the_mean_size": 9.6, "mean_absolute_difference_in_changes_between_members_as_percent_of_their_mean_size": null}}}, {"quantity": "the In 3d shift of an atom drawn at random, with the hole, in eV", "methods_and_checks": ["Plane-wave PAW DFT in VASP 6.6.1, with the potentials In_d, Ga_d_GW, Zn, O and H, at 450 eV, in a periodic amorphous cell of about 72 metal atoms, made self-consistent at the one k-point (¼, ¼, ¼). Each run begins with a rough one in PBEsol, which in a charged cell gives a BRMIX warning, as it starts from neutral atoms. Every run is a single point at a structure that r²SCAN relaxed in our DFT code, in a cell that a learned potential had quenched. r²SCAN and LAK are meta-GGAs, and HSE06 is a screened hybrid. A shift is a core electron's binding energy, as XPS sees it, less its element's mean in the perfect cell. An initial-state shift has no hole, and is that of the depth of r²SCAN's 1s level, for the metals too. A shift with the hole comes from the cost in total energy of taking an electron from one atom's O 1s, In 3d, Ga 2p or Zn 2p shell and out of the cell, while the valence electrons relax, without spin, and the atoms and the other core electrons are held. That cost less the 1s level's depth is set against its mean over eight O, or two atoms of that metal, drawn at random from the perfect cell, and the difference is added to the initial-state shift. So a cell's drawn atoms of one element have the same mean shift in every method, and the methods' agreement on the metals is partly by construction. The crystals were relaxed in r²SCAN in VASP, and then run likewise. In, Ga and Zn count as bonded to O within 2.65, 2.35 and 2.5 Å, and to H within 2.45, 2.2 and 2.25, and H to O within 1.3. An initial-state shift can have the wrong sign beside a defect: in our first 450 or so defects, r²SCAN's hole added 0.4 to 1.0 eV at a hydroxyl, and took 0.3 to 1.0 eV from a metal with trapped electrons, 0.2 ± 0.1 from a hydride's metal and 0.1 ± 0.2 from an O beside a vacancy. Beside a charged defect that was alone, with no free carriers, the shifts would be roughly 0.2 eV higher for each positive charge and lower for each negative one, which can be 100% of them, and that isn't added. The few drawn atoms leave the zero of the shifts with a hole unsure by about 0.04 eV, or 8% of a shift of 0.5 eV. In five defects' cells, a cutoff of 600 eV or four k-points moved r²SCAN's shifts by at most 0.01 eV, or 2% of their mean size. Between gases, such shifts were within about 5% of those of PySCF with all electrons, though each metal had only two or three gases. No larger cell was tried, and no second code has repeated a film. Against hydroxyls' measured O 1s shifts in eight crystalline hydroxides and oxyhydroxides, r²SCAN's were 14% (0.16 eV) off on average, mostly too small, which passes our bar of 25%. LAK's and HSE06's were 12% off. In amorphous InGaZnO₄, ZnGa₂O₄ and ZnAl₂O₄, seven separations of O 1s from a metal's line, less the same in that metal's own oxide, were 92% (0.23 eV) off in r²SCAN, which misses that bar, though the sources themselves scatter by 0.1 to 0.3 eV. The shifts of metal–metal bonds in GaSe and InSe had the right sign and were 33% too small, but are too few for a test. No shift at a vacancy or a hydride was checked."], "members": [{"member": "cell 1, In 20 (6 O)", "r²SCAN": -0.18, "LAK": -0.18, "HSE06": -0.19}, {"member": "cell 1, In 61 (6 O)", "r²SCAN": -0.02, "LAK": -0.02, "HSE06": -0.02}, {"member": "cell 2, In 28 (5 O)", "r²SCAN": -0.31, "LAK": -0.32, "HSE06": -0.3}, {"member": "cell 2, In 39 (6 O)", "r²SCAN": -0.08, "LAK": -0.07, "HSE06": -0.09}, {"member": "cell 3, In 31 (6 O)", "r²SCAN": 0.24, "LAK": 0.24, "HSE06": 0.24}, {"member": "cell 3, In 8 (6 O)", "r²SCAN": 0.16, "LAK": 0.16, "HSE06": 0.16}, {"member": "cell 4, In 25 (6 O)", "r²SCAN": 0.13, "LAK": 0.14, "HSE06": 0.14}, {"member": "cell 4, In 8 (6 O)", "r²SCAN": -0.13, "LAK": -0.14, "HSE06": -0.14}, {"member": "cell 5, In 14 (6 O)", "r²SCAN": -0.11, "LAK": -0.11, "HSE06": -0.11}, {"member": "cell 5, In 43 (6 O)", "r²SCAN": -0.13, "LAK": -0.12, "HSE06": -0.13}, {"member": "cell 6, In 23 (6 O)", "r²SCAN": -0.04, "LAK": -0.06, "HSE06": -0.04}, {"member": "cell 6, In 58 (5 O)", "r²SCAN": 0.18, "LAK": 0.2, "HSE06": 0.19}, {"member": "cell 7, In 1 (6 O)", "r²SCAN": 0.06, "LAK": 0.09, "HSE06": 0.04}, {"member": "cell 7, In 24 (4 O)", "r²SCAN": 0.35, "LAK": 0.32, "HSE06": 0.37}], "agreement": {"margin": 0.05, "all methods": {"on_each_member's_sign": {"agree": 11, "disagree": 0, "too_close_to_tell": 3}, "on_each_pair's_order": {"agree": 74, "disagree": 0, "too_close_to_tell": 17}}, "LAK against r²SCAN": {"on_each_member's_sign": {"agree": 12, "disagree": 0, "too_close_to_tell": 2}, "on_each_pair's_order": {"agree": 74, "disagree": 0, "too_close_to_tell": 17}, "mean_difference": 0.000714, "mean_absolute_difference_as_percent_of_the_mean_size": 7.1, "mean_absolute_difference_in_changes_between_members_as_percent_of_their_mean_size": 8.1}, "HSE06 against r²SCAN": {"on_each_member's_sign": {"agree": 11, "disagree": 0, "too_close_to_tell": 3}, "on_each_pair's_order": {"agree": 77, "disagree": 0, "too_close_to_tell": 14}, "mean_difference": 0.0, "mean_absolute_difference_as_percent_of_the_mean_size": 4.7, "mean_absolute_difference_in_changes_between_members_as_percent_of_their_mean_size": 5.4}}}, {"quantity": "the O 1s shift of an atom drawn at random, with the hole, in eV", "methods_and_checks": ["Plane-wave PAW DFT in VASP 6.6.1, with the potentials In_d, Ga_d_GW, Zn, O and H, at 450 eV, in a periodic amorphous cell of about 72 metal atoms, made self-consistent at the one k-point (¼, ¼, ¼). Each run begins with a rough one in PBEsol, which in a charged cell gives a BRMIX warning, as it starts from neutral atoms. Every run is a single point at a structure that r²SCAN relaxed in our DFT code, in a cell that a learned potential had quenched. r²SCAN and LAK are meta-GGAs, and HSE06 is a screened hybrid. A shift is a core electron's binding energy, as XPS sees it, less its element's mean in the perfect cell. An initial-state shift has no hole, and is that of the depth of r²SCAN's 1s level, for the metals too. A shift with the hole comes from the cost in total energy of taking an electron from one atom's O 1s, In 3d, Ga 2p or Zn 2p shell and out of the cell, while the valence electrons relax, without spin, and the atoms and the other core electrons are held. That cost less the 1s level's depth is set against its mean over eight O, or two atoms of that metal, drawn at random from the perfect cell, and the difference is added to the initial-state shift. So a cell's drawn atoms of one element have the same mean shift in every method, and the methods' agreement on the metals is partly by construction. The crystals were relaxed in r²SCAN in VASP, and then run likewise. In, Ga and Zn count as bonded to O within 2.65, 2.35 and 2.5 Å, and to H within 2.45, 2.2 and 2.25, and H to O within 1.3. An initial-state shift can have the wrong sign beside a defect: in our first 450 or so defects, r²SCAN's hole added 0.4 to 1.0 eV at a hydroxyl, and took 0.3 to 1.0 eV from a metal with trapped electrons, 0.2 ± 0.1 from a hydride's metal and 0.1 ± 0.2 from an O beside a vacancy. Beside a charged defect that was alone, with no free carriers, the shifts would be roughly 0.2 eV higher for each positive charge and lower for each negative one, which can be 100% of them, and that isn't added. The few drawn atoms leave the zero of the shifts with a hole unsure by about 0.04 eV, or 8% of a shift of 0.5 eV. In five defects' cells, a cutoff of 600 eV or four k-points moved r²SCAN's shifts by at most 0.01 eV, or 2% of their mean size. Between gases, such shifts were within about 5% of those of PySCF with all electrons, though each metal had only two or three gases. No larger cell was tried, and no second code has repeated a film. Against hydroxyls' measured O 1s shifts in eight crystalline hydroxides and oxyhydroxides, r²SCAN's were 14% (0.16 eV) off on average, mostly too small, which passes our bar of 25%. LAK's and HSE06's were 12% off. In amorphous InGaZnO₄, ZnGa₂O₄ and ZnAl₂O₄, seven separations of O 1s from a metal's line, less the same in that metal's own oxide, were 92% (0.23 eV) off in r²SCAN, which misses that bar, though the sources themselves scatter by 0.1 to 0.3 eV. The shifts of metal–metal bonds in GaSe and InSe had the right sign and were 33% too small, but are too few for a test. No shift at a vacancy or a hydride was checked."], "members": [{"member": "cell 1, O 103 (In4)", "r²SCAN": 0.77, "LAK": 0.78, "HSE06": 0.79}, {"member": "cell 1, O 105 (In4)", "r²SCAN": 0.51, "LAK": 0.5, "HSE06": 0.52}, {"member": "cell 1, O 113 (In4)", "r²SCAN": 0.09, "LAK": 0.09, "HSE06": 0.09}, {"member": "cell 1, O 151 (In4)", "r²SCAN": -0.01, "LAK": -0.01, "HSE06": -0.03}, {"member": "cell 1, O 172 (In4)", "r²SCAN": -0.06, "LAK": -0.08, "HSE06": -0.07}, {"member": "cell 1, O 174 (In3)", "r²SCAN": -0.04, "LAK": -0.02, "HSE06": -0.05}, {"member": "cell 1, O 73 (In4)", "r²SCAN": -0.07, "LAK": -0.07, "HSE06": -0.07}, {"member": "cell 1, O 99 (In4)", "r²SCAN": 0.35, "LAK": 0.35, "HSE06": 0.35}, {"member": "cell 2, O 118 (In3)", "r²SCAN": -0.11, "LAK": -0.09, "HSE06": -0.11}, {"member": "cell 2, O 122 (In3)", "r²SCAN": -0.53, "LAK": -0.54, "HSE06": -0.55}, {"member": "cell 2, O 126 (In4)", "r²SCAN": 0.04, "LAK": 0.03, "HSE06": 0.06}, {"member": "cell 2, O 130 (In4)", "r²SCAN": 0.2, "LAK": 0.21, "HSE06": 0.22}, {"member": "cell 2, O 171 (In3)", "r²SCAN": -0.01, "LAK": 0.0, "HSE06": 0.0}, {"member": "cell 2, O 76 (In3)", "r²SCAN": -0.04, "LAK": -0.03, "HSE06": -0.05}, {"member": "cell 2, O 86 (In4)", "r²SCAN": -0.01, "LAK": -0.02, "HSE06": 0.0}, {"member": "cell 2, O 90 (In3)", "r²SCAN": -0.24, "LAK": -0.24, "HSE06": -0.24}, {"member": "cell 3, O 105 (In3)", "r²SCAN": -0.4, "LAK": -0.41, "HSE06": -0.41}, {"member": "cell 3, O 114 (In3)", "r²SCAN": -0.08, "LAK": -0.08, "HSE06": -0.07}, {"member": "cell 3, O 115 (In3)", "r²SCAN": -0.48, "LAK": -0.48, "HSE06": -0.49}, {"member": "cell 3, O 133 (In3)", "r²SCAN": -0.53, "LAK": -0.56, "HSE06": -0.54}, {"member": "cell 3, O 140 (In4)", "r²SCAN": 0.7, "LAK": 0.71, "HSE06": 0.75}, {"member": "cell 3, O 77 (In4)", "r²SCAN": -0.01, "LAK": 0.01, "HSE06": -0.02}, {"member": "cell 3, O 81 (In3)", "r²SCAN": -0.27, "LAK": -0.26, "HSE06": -0.29}, {"member": "cell 3, O 85 (In4)", "r²SCAN": 0.42, "LAK": 0.43, "HSE06": 0.44}, {"member": "cell 4, O 101 (In3)", "r²SCAN": -0.46, "LAK": -0.46, "HSE06": -0.49}, {"member": "cell 4, O 105 (In4)", "r²SCAN": 0.5, "LAK": 0.51, "HSE06": 0.53}, {"member": "cell 4, O 125 (In4)", "r²SCAN": 0.08, "LAK": 0.06, "HSE06": 0.09}, {"member": "cell 4, O 126 (In4)", "r²SCAN": 0.16, "LAK": 0.17, "HSE06": 0.17}, {"member": "cell 4, O 131 (In4)", "r²SCAN": 0.25, "LAK": 0.24, "HSE06": 0.26}, {"member": "cell 4, O 132 (In4)", "r²SCAN": 0.06, "LAK": 0.05, "HSE06": 0.05}, {"member": "cell 4, O 151 (In3)", "r²SCAN": -0.27, "LAK": -0.24, "HSE06": -0.28}, {"member": "cell 4, O 87 (In4)", "r²SCAN": 0.03, "LAK": 0.02, "HSE06": 0.03}, {"member": "cell 5, O 111 (In3)", "r²SCAN": -0.06, "LAK": -0.06, "HSE06": -0.07}, {"member": "cell 5, O 120 (In3)", "r²SCAN": -0.06, "LAK": -0.03, "HSE06": -0.08}, {"member": "cell 5, O 141 (In4)", "r²SCAN": -0.13, "LAK": -0.12, "HSE06": -0.14}, {"member": "cell 5, O 142 (In3)", "r²SCAN": -0.08, "LAK": -0.09, "HSE06": -0.08}, {"member": "cell 5, O 151 (In4)", "r²SCAN": 0.55, "LAK": 0.56, "HSE06": 0.57}, {"member": "cell 5, O 153 (In4)", "r²SCAN": -0.59, "LAK": -0.6, "HSE06": -0.62}, {"member": "cell 5, O 176 (In4)", "r²SCAN": 0.42, "LAK": 0.42, "HSE06": 0.43}, {"member": "cell 5, O 78 (In4)", "r²SCAN": 0.24, "LAK": 0.22, "HSE06": 0.26}, {"member": "cell 6, O 100 (In3)", "r²SCAN": -0.4, "LAK": -0.41, "HSE06": -0.42}, {"member": "cell 6, O 106 (In4)", "r²SCAN": 0.01, "LAK": 0.0, "HSE06": 0.02}, {"member": "cell 6, O 157 (In4)", "r²SCAN": 0.66, "LAK": 0.68, "HSE06": 0.69}, {"member": "cell 6, O 164 (In4)", "r²SCAN": 0.36, "LAK": 0.35, "HSE06": 0.38}, {"member": "cell 6, O 172 (In4)", "r²SCAN": 0.1, "LAK": 0.12, "HSE06": 0.1}, {"member": "cell 6, O 174 (In4)", "r²SCAN": -0.09, "LAK": -0.1, "HSE06": -0.1}, {"member": "cell 6, O 176 (In4)", "r²SCAN": -0.46, "LAK": -0.46, "HSE06": -0.5}, {"member": "cell 6, O 91 (In4)", "r²SCAN": 0.43, "LAK": 0.44, "HSE06": 0.44}, {"member": "cell 7, O 103 (In4)", "r²SCAN": 0.25, "LAK": 0.25, "HSE06": 0.27}, {"member": "cell 7, O 112 (In4)", "r²SCAN": 0.07, "LAK": 0.04, "HSE06": 0.08}, {"member": "cell 7, O 115 (In4)", "r²SCAN": -0.04, "LAK": -0.03, "HSE06": -0.04}, {"member": "cell 7, O 123 (In3)", "r²SCAN": -0.54, "LAK": -0.55, "HSE06": -0.56}, {"member": "cell 7, O 139 (In3)", "r²SCAN": -0.25, "LAK": -0.24, "HSE06": -0.27}, {"member": "cell 7, O 144 (In4)", "r²SCAN": 0.1, "LAK": 0.12, "HSE06": 0.11}, {"member": "cell 7, O 153 (In4)", "r²SCAN": -0.31, "LAK": -0.33, "HSE06": -0.32}, {"member": "cell 7, O 172 (In4)", "r²SCAN": 0.51, "LAK": 0.53, "HSE06": 0.52}], "agreement": {"margin": 0.05, "all methods": {"on_each_member's_sign": {"agree": 43, "disagree": 0, "too_close_to_tell": 13}, "on_each_pair's_order": {"agree": 1339, "disagree": 0, "too_close_to_tell": 201}}, "LAK against r²SCAN": {"on_each_member's_sign": {"agree": 43, "disagree": 0, "too_close_to_tell": 13}, "on_each_pair's_order": {"agree": 1353, "disagree": 0, "too_close_to_tell": 187}, "mean_difference": 0.000893, "mean_absolute_difference_as_percent_of_the_mean_size": 4.3, "mean_absolute_difference_in_changes_between_members_as_percent_of_their_mean_size": 4.1}, "HSE06 against r²SCAN": {"on_each_member's_sign": {"agree": 45, "disagree": 0, "too_close_to_tell": 11}, "on_each_pair's_order": {"agree": 1362, "disagree": 0, "too_close_to_tell": 178}, "mean_difference": 0.000536, "mean_absolute_difference_as_percent_of_the_mean_size": 5.3, "mean_absolute_difference_in_changes_between_members_as_percent_of_their_mean_size": 5.0}}}]}